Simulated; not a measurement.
{"step": "AlH(CH3)* → AlH* + CH3*", "face": "NiAl(100)", "about": "Part of a network of reactions for the thermal atomic layer deposition of NiAl on itself. The slab was cut from the crystal at rev-vdW-DF2's lattice (a = 2.881 Å), and is 8.6 Å thick, with its lowest 57% of atoms held and Al outermost. In rev-vdW-DF2 its surface energy is 26% above that of the lowest face that was tried, (110), at chemical potentials midway between those of the film's equilibria with its two neighbouring solids. In rev-vdW-DF2's tests of this slab with Cl, CO and an adatom, a finer k-mesh than the energies' moved an energy of adsorption by up to 0.02 eV (1.4%), a wider cell (where the site was the same) by 0.007 eV (0.4%), and more held layers by 0.03 eV (1.9%), where the percentages are of those energies' mean size.", "method": "Plane-wave PAW DFT in our DFT code. rev-vdW-DF2 made the structures and vibrations, from starts that learned potentials proposed, and r²SCAN+rVV10, optB88-vdW and RPBE are single points on those structures. optB88-vdW is close kin to rev-vdW-DF2, so their agreement shows little, and RPBE has no dispersion, so it binds large fragments too weakly. A star marks what is adsorbed. Each fragment is alone in its cell on a clean face, where a film that grows is crowded and rough. Energies are electronic, with no zero-point energy unless they say so. The slab is Al48Ni36, with its lowest 48 atoms held, in a cell of 1.00 nm² by 25 Å, with a dipole correction. Its k-mesh is 2×2 shifted for structures and 3×3 shifted for energies, which are extrapolated from a Gaussian smearing of 0.2 eV. Each energy had a search for lower electronic states. rev-vdW-DF2's also tested for a magnet, and the other methods have spin only where it found one. Wavenumbers are with the slab held still, so by the reduced mass the stretch of a bond to one of its atoms is too low, by up to about half where that atom is much the lighter. Reactants and products are each at their lowest found, and apart, from runs that aren't among those timed here. Atoms count as bonded within 1.22 times the sum of their covalent radii plus 0.1 Å, and hollows of different stacking aren't told apart.", "search": "The learned potential PET-MAD began 18 scans and 40 guesses with the bonds half made, and refined the lowest, which it also tried at 24 other places. Another learned potential climbed from 32 copies of the lowest tops. DFT tried 3 of the lowest paths, and a lower one may exist. Moves between sites and conformers are taken to be faster than the step. One calculator jumped between all these structures, which is the likely cause of any warning on its trajectory's energy.", "known_errors": ["Against 15 barriers of small molecules on Ru, Rh, Ir and NiAl, derived from measurements (three are those of functionals that match molecular beams, one of them RPBE), the mean absolute error was 0.41 eV (46% of the mean size) in rev-vdW-DF2, 0.50 (55%) in r²SCAN+rVV10, 0.35 (39%) in optB88-vdW and 0.16 (18%) in RPBE. On average rev-vdW-DF2 put the 7 from the gas 0.56 eV (77%) too low, the 5 splittings on the surface 0.29 eV (31%) too low and the 3 recombinations 0.28 eV (22%) too high. In rev-vdW-DF2, 29 differences between them of over 0.2 eV (0.87 on average) were 58% off, and 86% had the right sign. So rev-vdW-DF2 missed our pass mark (0.2 eV and 25%, with differences under 50% off and 85% right in sign). RPBE met it. Trends between faces are barely tested. No measured case had a halogen, a precursor or a large ligand, or was on Mo or a silicide.", "In all 26 whole reactions that were checked against tabulated enthalpies (of metal halides, carbonyls and RuO₄), all four methods put the way from the gaseous precursor to the film too far uphill, by a mean 1.6 to 1.9 eV a molecule (47% to 57% of the mean size). Their spread doesn't show this error, and how it's shared among the steps is unknown.", "A random 162 steps were searched again on PET-MAD alone, about three times as hard and from another seed. In rev-vdW-DF2 its top was over 0.1 eV lower (about 14% of a typical barrier) in 24, and that much higher in 11. Only 10 of the lower ones were converged saddles that lead to the products, and those were at most 0.5 eV lower.", "As a test of the program alone, VASP made r²SCAN+rVV10 single points on the same structures for 1099 steps of smaller fragments without spin. Its barriers differed from our DFT code's by a mean 0.004 eV (0.6% of their mean size), and by at most 0.03."], "outcome": "The top is a saddle that was converged on DFT's forces, with a negative curvature along its mode. DFT relaxations from its two sides gave the structures before and after it. Those could stop at 0.05 eV/Å, so either may be a shelf and no true minimum. The Al–C distance is already 2.83 Å in the minimum before this saddle, which is past what counts as a bond. DFT also followed that first stretch, and its top lies 0.12 eV lower in rev-vdW-DF2.", "top_above_the_reactants_eV": {"rev-vdW-DF2": 0.72, "r²SCAN+rVV10": 0.81, "optB88-vdW": 0.71, "RPBE": 0.88, "range": "0.17 eV, 22% of their mean size (0.10 eV without RPBE)"}, "reaction_energy_eV": {"rev-vdW-DF2": -0.22, "r²SCAN+rVV10": -0.16, "optB88-vdW": -0.27, "RPBE": -0.18, "range": "0.11 eV, 53% of their mean size (0.11 eV without RPBE)", "signs": "agree"}, "rates": {"about": "By transition-state theory, at kT/h over the highest in free energy of the top and the two sides, with no tunnelling, diffusion or count of equivalent paths. Where two fragments meet, a constant is per site, and is to be multiplied by both coverages. The adsorbate's atoms vibrate harmonically on a rigid slab, with imaginary modes and those under 50 cm⁻¹ raised to that, which understates the entropy of what is loosely bound.", "°C": [200, 300, 400], "forward": {"rev-vdW-DF2_zero_point_change_to_the_top_eV": -0.05, "rev-vdW-DF2_prefactor_over_the_top_at_300_°C_per_s": "7.5e+11", "log10_rate_constant_per_s": {"rev-vdW-DF2": [4.8, 6.0, 6.9], "r²SCAN+rVV10": [3.7, 5.2, 6.2], "optB88-vdW": [4.9, 6.1, 7.0], "RPBE": [3.0, 4.6, 5.7], "range": [1.9, 1.5, 1.3], "range_without_RPBE": [1.2, 0.9, 0.8]}}, "backward": {"rev-vdW-DF2_zero_point_change_to_the_top_eV": -0.03, "rev-vdW-DF2_prefactor_over_the_top_at_300_°C_per_s": "9.7e+11", "log10_rate_constant_per_s": {"rev-vdW-DF2": [2.3, 4.0, 5.2], "r²SCAN+rVV10": [1.9, 3.7, 4.9], "optB88-vdW": [1.9, 3.7, 4.9], "RPBE": [1.0, 2.9, 4.3], "range": [1.3, 1.1, 0.9], "range_without_RPBE": [0.4, 0.3, 0.3]}}}, "in_rev-vdW-DF2": {"apart": {"AlH(CH3)*": "Al to 4 Al; H to 1 Al", "AlH*": "Al to 4 Al", "CH3*": "C to 1 Al"}, "along_the_path": {"before": {"eV_against_the_top_on_the_structures_mesh": -0.12, "parting_Al1–C2_Å": 2.83, "bonded": "Al to 4 Al; C to 1 Al"}, "top": {"eV_against_the_top_on_the_structures_mesh": 0.0, "parting_Al1–C2_Å": 3.27, "bonded": "Al to 4 Al; C to 1 Al"}, "after": {"eV_against_the_top_on_the_structures_mesh": -0.87, "parting_Al1–C2_Å": 4.53, "bonded": "Al to 4 Al; C to 1 Al"}}, "at_the_top": {"bonds_to_the_slab_Å": {"Al1–Al(s)": [2.58, 2.68, 2.69, 2.88], "C2–Al(s)": [2.08]}, "own_bonds_Å": {"C2–H3": 1.11, "C2–H4": 1.12, "C2–H5": 1.1, "Al1–H6": 1.6}, "bader_charge_e": "not given, as its basins were doubtful", "work_function_eV": {"clean": 4.22, "with_it": 4.48}, "largest_move_of_a_slab_atom_Å": 0.21, "wavenumbers_cm-1": "64i 142 152 159 197 259 369 391 411 551 639 1197 1335 1377 1808 2712 2917 3003", "structure_Å": "Al1 0.00 0.00 1.91; C2 -3.04 -1.19 1.99; H3 -3.46 -0.32 2.53; H4 -3.91 -1.90 1.97; H5 -2.28 -1.67 2.63; H6 -0.27 -0.10 3.49; Al(s) -2.27 -0.48 0.20; Al(s) 0.14 -1.97 0.09; Al(s) 1.74 0.39 0.05; Al(s) -0.68 1.88 0.13"}}, "run_times": ["a search for a fragment's poses with the learned potential PET-MAD (90 atoms): 157 s on 16 vCPUs (Intel Xeon).", "a search for a step's saddles with the learned potential PET-MAD (90 atoms): 913 s on 16 vCPUs (AMD EPYC).", "rev-vdW-DF2 search for a saddle and its ends in our DFT code, with the learned potential PET-MAD choosing the steps, 2 runs (90 atoms): 452 to 2,527 s each on 16 vCPUs (AMD EPYC, Intel Xeon).", "rev-vdW-DF2 relaxation of a slab in our DFT code (84 atoms): 53 s on 16 vCPUs (Intel Xeon).", "rev-vdW-DF2 single point on a slab in our DFT code, with a search for lower electronic states, 3 runs (84 to 90 atoms): 25 to 516 s each on 16 vCPUs (AMD EPYC, Intel Xeon).", "r²SCAN+rVV10 single point on a slab in our DFT code, with a search for lower electronic states, 2 runs (84 to 90 atoms): 119 to 214 s each on 16 vCPUs (AMD EPYC, Intel Xeon).", "optB88-vdW single point on a slab in our DFT code, with a search for lower electronic states, 2 runs (84 to 90 atoms): 37 to 44 s each on 16 vCPUs (AMD EPYC).", "RPBE single point on a slab in our DFT code, with a search for lower electronic states, 2 runs (84 to 90 atoms): 49 to 58 s each on 16 vCPUs (Intel Xeon).", "searches for saddles and their ends with a learned potential, and not DFT (90 atoms): 21 s on one shared H100.", "rev-vdW-DF2 force constants of an adsorbate by finite differences in our DFT code (90 atoms): 372 s on 16 vCPUs (AMD EPYC)."]}